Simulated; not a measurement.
{"formula": "HgGeS", "space_group": "Pmmn", "property": "orbital make-up of the electronic states", "method": {"name": "r²SCAN+rVV10, with Löwdin's projections of the states", "program": "our DFT code", "known_error": "In our tests on 61 crystals, our DFT code and VASP agreed within 0.05 eV on a centre and 1 point on a share nine times in ten, but another choice of orbitals often changes a share by 10 to 60% of itself, and typically moves a centre by 0.1 eV, or by 0.3 for an early metal's d and 0.7 for a metal's p."}, "notes": ["Our DFT code projects the states on free atoms' orbitals, made orthogonal by Löwdin's method, and our own script averages over energy, so counts and shares are approximate.", "A shell's centre is the mean energy of the middle 80% of its filled states, over all its element's atoms, and its marks are the means around their 10% and 90% points. Its count includes its share of the bonds, so a formally empty shell has one too.", "Energies are from the Fermi level, and states are counted down to −17 eV. A shell may have gaps between its marks, so its centre is a mean and needn't be a level. Weight in a distant band can pull a mark far out, and the centre too.", "Densities of states are of both spins, and are converged to about 5%, except beside narrow peaks and in dips. Those at the Fermi level are averaged over about 0.1 eV, so beside a steep edge they take in its tail.", "These states are calculated without spin–orbit coupling, which would split Hg 5d."], "caution": "Some of these results are doubtful; see the notes after them.", "structure": {"origin_choice": 2, "cell": {"a": 3.516, "b": 5.369, "c": 7.551}, "sites": [["Hg", "2a", 0.25, 0.25, 0.0412], ["Ge", "2b", 0.25, 0.75, 0.6125], ["S", "2a", 0.25, 0.25, 0.6069]], "relaxed_in": "r²SCAN+rVV10", "starting_structure": "a calculated one from the Alexandria database"}, "values": {"filled_shells": {"Hg 5d": {"electrons_per_atom": 10.0, "centre_eV": -6.97, "lower_mark_eV": -7.5, "upper_mark_eV": -6.4}, "Ge 4s": {"electrons_per_atom": 1.8, "centre_eV": -7.56, "lower_mark_eV": -12.5, "upper_mark_eV": -1.6}, "Ge 4p": {"electrons_per_atom": 2.1, "centre_eV": null, "lower_mark_eV": null, "upper_mark_eV": -2.1}, "S 3p": {"electrons_per_atom": 4.5, "centre_eV": -4.32, "lower_mark_eV": -8.3, "upper_mark_eV": -1.9}}, "states_at_the_fermi_level_per_eV_per_atom": 0.052, "mean_states_per_eV_per_atom_in_ranges_from_the_fermi_level": {"−1.5 to 0 eV": 0.19, "−0.3 to 0 eV": 0.051, "0 to 0.3 eV": 0.048, "0 to 1.5 eV": 0.35}, "shares_at_the_fermi_level_percent": {"S 3p": 28, "Ge 4s": 12, "Ge 4p": 11, "the rest": 49}, "states_at_the_fermi_level_per_eV_per_atom_of_its_element": {"Hg 5d": 0.0, "Ge 4s": 0.018, "Ge 4p": 0.016, "S 3p": 0.043}}, "ground_state": {"method": "r²SCAN+rVV10", "program": "our DFT code", "energy_above_hull_meV_per_atom": 83, "magnetic_order": "none"}, "notes_on_the_results": {"notes": ["Part of Ge 4p lies far down, among the s bands, which pull its lower mark down to −13.7 eV, and can pull its centre too, which comes out at −5.43 eV, so neither is given as a value.", "Within 1.5 eV of the Fermi level the density of states, per eV and atom and averaged over about 0.1 eV, is highest (0.58) at +1.20 eV. Within 1.5 eV of the Fermi level it is lowest (0.038) at +0.10 eV.", "The rest of the states lies in shells that aren't named, such as most elements' outer s, or in no orbital, as between the atoms. At the Fermi level it is so large that the named shells are a poor description. Most metals' empty p shells aren't projected on, so their neighbours' counts and shares take in part of that weight.", "The remaining notes are on the crystal's structure and ground state.", "The crystal's relaxation began in space group P2_1/m with 6 atoms in the primitive cell, and ended within 0.03 Å of the higher symmetry of space group Pmmn."]}, "run_times": {"this_property": ["Our DFT code, r²SCAN+rVV10 single point with density of states (6 atoms, 350 k-points, 2,052-point k-mesh for the density of states): 18 s on 16 vCPUs (AMD EPYC)."]}}